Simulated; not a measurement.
{"formula": "CdVO3", "space_group": "Pnma", "property": "magnetic ground state among collinear orders", "method": {"name": "r²SCAN+U (U = 1 eV on V)", "program": "dft", "known_error": "On oxides and halides with a U in our tests, it told rightly whether a magnet has a net moment or is an antiferromagnet in 158 of 184, missed measured ordered moments by 0.3 μB on average, and gave an order to 10 of 11 that really have none. Its competing phases and elements may have used any of our builds. Put on one zero, their energies agreed within 0.13 meV per atom in nine of ten, but about one magnetic run in fifty ended in another state."}, "notes": ["The moments are spins alone, and a site's is that within a sphere whose radius is about 0.4 of its atom's shortest bond.", "A label such as O2 counts that element's sites, in the structure's order.", "A U can give moments to a compound with one d electron that really has none, as it does the metal SrVO₃, and VO₂, whose ions really pair."], "caution": "Some of these results are doubtful; see the notes after them.", "values": {"magnetic_order": "antiferromagnetic", "kind_of_order_is_decided_in_this_method": true, "net_moment_μB_per_formula_unit": 0.0, "site_moments_μB": {"V": [0.79, -0.79], "O2": [0.05, -0.05]}, "list_of_orders": [{"order": "the ground state's order (spins opposed in none of the V–V pairs at 3.73 Å, all at 3.83 Å and none at 5.26 Å)", "energy_meV_per_magnetic_atom": -17.7}, {"order": "spins opposed in half of the V–V pairs at 3.73 Å, all at 3.83 Å and none at 5.26 Å", "energy_meV_per_magnetic_atom": -11.0}, {"order": "spins opposed in half of the V–V pairs at 3.73 Å, all at 3.83 Å and all at 5.26 Å", "energy_meV_per_magnetic_atom": -10.2}, {"order": "spins opposed in none of the V–V pairs at 3.73 Å, half at 3.83 Å and none at 5.26 Å", "energy_meV_per_magnetic_atom": -8.4}, {"order": "spins opposed in all of the V–V pairs at 3.73 Å, all at 3.83 Å and none at 5.26 Å", "energy_meV_per_magnetic_atom": -5.3}, {"order": "parallel spins", "energy_meV_per_magnetic_atom": 0}]}, "structure": {"cell": {"a": 5.294, "b": 7.655, "c": 5.264}, "sites": [["Cd", "4c", 0.0368, 0.25, 0.4946], ["V", "4a", 0, 0, 0], ["O", "4c", 0.4694, 0.25, 0.589], ["O", "8d", 0.2151, 0.546, 0.6934]], "relaxed_in": "r²SCAN+U (U = 1 eV on V)", "starting_structure": "a calculated one from the Materials Project"}, "measured": ["Measurements find no magnetic order (quoted by Markkula et al., Physical Review B, 2011)."], "ground_state": {"method": "r²SCAN+U", "program": "dft", "energy_above_hull_meV_per_atom": 45}, "notes_on_the_results": {"notes": ["By their coarse meshes of k-points, the list's energies can be several meV off.", "The crystal lies 45 meV per atom above another structure of this formula, a measured one (COD 1521695) in space group Pnma too but with its atoms arranged differently.", "Spins are parallel out to 3.73 Å, and opposed in all of the V–V pairs at 3.83 Å and in none at 5.26 Å. The spins form alternating (010) layers, 3.8 Å apart. The pairs that O bridges at over 140° are V–O–V at 3.73 Å (151°), all parallel; and V–O–V at 3.83 Å (151°), all opposed.", "This is the lowest state found from 18 collinear starts. The list's distances and energies, per V, are from rougher runs with fewer k-points, on the structure relaxed from parallel spins. With the two compared states relaxed and with the full k-points, this state lies 18.9 meV per V below parallel spins. The list leaves out further states, from +0.2 up.", "The electrons with a U may settle in several states, and this is the lowest that a search found in this cell."]}}